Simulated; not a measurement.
{"formula": "BaV2(P2O7)2", "space_group": "P-1", "property": "infrared spectrum", "method": {"name": "r²SCAN+U (U = 1 eV on V), from the harmonic vibrations at Γ and the Born charges, with those charges from Berry phases, and with the electronic permittivity in HSE06", "program": "dft", "known_error": "In our tests of r²SCAN on 200 measured infrared and Raman lines of 41 crystals, half of the frequencies were within 1.6% and nine in ten within 7%, soft ones worst, but no intensity was compared with a measurement; none of those tests was on a magnet."}, "notes": ["In our tests HSE06's electronic permittivity was 5% below the measured one in MnO, and 7 to 25% below PBEsol+U's in four oxides.", "By symmetry, the optical modes are 30Ag, seen in Raman spectra alone; and 30Au, seen in infrared spectra alone.", "Only a few kinds of bond are examined in naming a mode's motion, so it may also stretch others.", "The lines are at their harmonic, transverse frequencies. Stability away from Γ wasn't calculated. Intensities are areas, averaged over directions and for a mole of the formula as it's written. A relative one has the largest as 100, and is null where symmetry forbids the line. Only the main shares of the kinetic energy are given.", "The remaining notes are on the crystal's structure and ground state.", "In our tests on oxides, the gap in r²SCAN with a U missed measured ones by 0.5 eV on average, and was about as often too wide as too narrow.", "r²SCAN+U can choose the wrong magnetic order, or give one to a crystal that really has none."], "caution": "Some of these results are doubtful; see the notes after them.", "values": {"infrared_active_lines": 30, "strongest_line_cm-1": 1069, "its_intensity_km_per_mol": 2813, "total_intensity_km_per_mol": 18949, "highest_polar_longitudinal_frequency_cm-1": 1280, "lines": [{"frequency_cm-1": 60, "symmetry": "Au", "relative_intensity": 2, "raman_active": false, "kinetic_energy": "Ba 76%"}, {"frequency_cm-1": 97, "symmetry": "Au", "relative_intensity": 4, "raman_active": false, "kinetic_energy": "Ba 75%"}, {"frequency_cm-1": 103, "symmetry": "Ag", "relative_intensity": null, "raman_active": true, "kinetic_energy": "O 58%, V 24%, P 18%"}, {"frequency_cm-1": 116, "symmetry": "Au", "relative_intensity": 2, "raman_active": false, "kinetic_energy": "Ba 68%, O 17%"}, {"frequency_cm-1": 116, "symmetry": "Ag", "relative_intensity": null, "raman_active": true, "kinetic_energy": "O 68%, P 25%", "motion": "shifts P₂O₇ groups"}, {"frequency_cm-1": 140, "symmetry": "Ag", "relative_intensity": null, "raman_active": true, "kinetic_energy": "O 61%, V 21%, P 18%"}, {"frequency_cm-1": 162, "symmetry": "Au", "relative_intensity": 3, "raman_active": false, "kinetic_energy": "O 78%", "motion": "turns P₂O₇ groups"}, {"frequency_cm-1": 165, "symmetry": "Ag", "relative_intensity": null, "raman_active": true, "kinetic_energy": "O 83%"}, {"frequency_cm-1": 171, "symmetry": "Ag", "relative_intensity": null, "raman_active": true, "kinetic_energy": "O 77%, V 16%", "motion": "turns P₂O₇ groups"}, {"frequency_cm-1": 184, "symmetry": "Au", "relative_intensity": 1, "raman_active": false, "kinetic_energy": "O 76%", "motion": "turns P₂O₇ groups"}, {"frequency_cm-1": 199, "symmetry": "Au", "relative_intensity": 0, "raman_active": false, "kinetic_energy": "O 90%", "motion": "turns P₂O₇ groups"}, {"frequency_cm-1": 202, "symmetry": "Ag", "relative_intensity": null, "raman_active": true, "kinetic_energy": "O 57%, P 29%"}, {"frequency_cm-1": 206, "symmetry": "Ag", "relative_intensity": null, "raman_active": true, "kinetic_energy": "O 80%, P 15%"}, {"frequency_cm-1": 226, "symmetry": "Au", "relative_intensity": 1, "raman_active": false, "kinetic_energy": "O 80%", "motion": "bends P₂O₇ groups"}, {"frequency_cm-1": 235, "symmetry": "Ag", "relative_intensity": null, "raman_active": true, "kinetic_energy": "O 69%, V 21%", "motion": "bends P₂O₇ groups"}, {"frequency_cm-1": 244, "symmetry": "Au", "relative_intensity": 1, "raman_active": false, "kinetic_energy": "O 87%"}, {"frequency_cm-1": 248, "symmetry": "Ag", "relative_intensity": null, "raman_active": true, "kinetic_energy": "O 73%, V 23%"}, {"frequency_cm-1": 255, "symmetry": "Au", "relative_intensity": 2, "raman_active": false, "kinetic_energy": "O 70%, V 16%", "motion": "bends P₂O₇ groups"}, {"frequency_cm-1": 293, "symmetry": "Ag", "relative_intensity": null, "raman_active": true, "kinetic_energy": "O 50%, V 36%"}, {"frequency_cm-1": 304, "symmetry": "Au", "relative_intensity": 2, "raman_active": false, "kinetic_energy": "O 86%", "motion": "bends P₂O₇ groups"}, {"frequency_cm-1": 315, "symmetry": "Ag", "relative_intensity": null, "raman_active": true, "kinetic_energy": "O 68%, V 26%", "motion": "bends P₂O₇ groups"}, {"frequency_cm-1": 323, "symmetry": "Au", "relative_intensity": 17, "raman_active": false, "kinetic_energy": "O 73%, V 22%", "motion": "bends P₂O₇ groups"}, {"frequency_cm-1": 334, "symmetry": "Au", "relative_intensity": 23, "raman_active": false, "kinetic_energy": "O 53%, V 39%"}, {"frequency_cm-1": 339, "symmetry": "Ag", "relative_intensity": null, "raman_active": true, "kinetic_energy": "O 75%, P 24%", "motion": "bends P₂O₇ groups"}, {"frequency_cm-1": 341, "symmetry": "Au", "relative_intensity": 17, "raman_active": false, "kinetic_energy": "O 59%, V 32%"}, {"frequency_cm-1": 349, "symmetry": "Ag", "relative_intensity": null, "raman_active": true, "kinetic_energy": "O 71%, V 23%", "motion": "bends P₂O₇ groups"}, {"frequency_cm-1": 365, "symmetry": "Au", "relative_intensity": 26, "raman_active": false, "kinetic_energy": "O 68%, V 26%"}, {"frequency_cm-1": 392, "symmetry": "Ag", "relative_intensity": null, "raman_active": true, "kinetic_energy": "O 64%, V 32%", "motion": "stretches V–O"}, {"frequency_cm-1": 401, "symmetry": "Au", "relative_intensity": 26, "raman_active": false, "kinetic_energy": "O 74%, V 24%", "motion": "bends P₂O₇ groups"}, {"frequency_cm-1": 407, "symmetry": "Ag", "relative_intensity": null, "raman_active": true, "kinetic_energy": "O 77%", "motion": "bends P₂O₇ groups"}, {"frequency_cm-1": 432, "symmetry": "Au", "relative_intensity": 2, "raman_active": false, "kinetic_energy": "O 88%", "motion": "bends P₂O₇ groups"}, {"frequency_cm-1": 447, "symmetry": "Ag", "relative_intensity": null, "raman_active": true, "kinetic_energy": "O 92%", "motion": "bends P₂O₇ groups"}, {"frequency_cm-1": 490, "symmetry": "Au", "relative_intensity": 6, "raman_active": false, "kinetic_energy": "O 61%, P 32%", "motion": "bends P₂O₇ groups"}, {"frequency_cm-1": 509, "symmetry": "Au", "relative_intensity": 8, "raman_active": false, "kinetic_energy": "O 76%, P 16%", "motion": "bends P₂O₇ groups"}, {"frequency_cm-1": 514, "symmetry": "Ag", "relative_intensity": null, "raman_active": true, "kinetic_energy": "O 76%, P 16%", "motion": "bends P₂O₇ groups"}, {"frequency_cm-1": 519, "symmetry": "Ag", "relative_intensity": null, "raman_active": true, "kinetic_energy": "O 74%, P 18%", "motion": "bends P₂O₇ groups"}, {"frequency_cm-1": 548, "symmetry": "Au", "relative_intensity": 36, "raman_active": false, "kinetic_energy": "O 67%, P 28%", "motion": "bends P₂O₇ groups"}, {"frequency_cm-1": 555, "symmetry": "Ag", "relative_intensity": null, "raman_active": true, "kinetic_energy": "O 65%, P 30%", "motion": "bends P₂O₇ groups"}, {"frequency_cm-1": 571, "symmetry": "Ag", "relative_intensity": null, "raman_active": true, "kinetic_energy": "O 75%, P 24%", "motion": "bends P₂O₇ groups"}, {"frequency_cm-1": 577, "symmetry": "Au", "relative_intensity": 2, "raman_active": false, "kinetic_energy": "O 73%, P 26%", "motion": "bends P₂O₇ groups"}, {"frequency_cm-1": 587, "symmetry": "Au", "relative_intensity": 20, "raman_active": false, "kinetic_energy": "O 67%, P 29%", "motion": "bends P₂O₇ groups"}, {"frequency_cm-1": 598, "symmetry": "Ag", "relative_intensity": null, "raman_active": true, "kinetic_energy": "O 77%, P 19%", "motion": "bends P₂O₇ groups"}, {"frequency_cm-1": 629, "symmetry": "Au", "relative_intensity": 2, "raman_active": false, "kinetic_energy": "O 71%, P 25%", "motion": "bends P₂O₇ groups"}, {"frequency_cm-1": 636, "symmetry": "Ag", "relative_intensity": null, "raman_active": true, "kinetic_energy": "O 69%, P 26%", "motion": "bends P₂O₇ groups"}, {"frequency_cm-1": 765, "symmetry": "Au", "relative_intensity": 12, "raman_active": false, "kinetic_energy": "O 50%, P 49%", "motion": "stretches P–O symmetrically"}, {"frequency_cm-1": 774, "symmetry": "Ag", "relative_intensity": null, "raman_active": true, "kinetic_energy": "O 54%, P 46%", "motion": "stretches P–O symmetrically"}, {"frequency_cm-1": 918, "symmetry": "Au", "relative_intensity": 76, "raman_active": false, "kinetic_energy": "O 78%, P 22%", "motion": "stretches P–O antisymmetrically"}, {"frequency_cm-1": 923, "symmetry": "Ag", "relative_intensity": null, "raman_active": true, "kinetic_energy": "O 78%, P 22%", "motion": "stretches P–O"}, {"frequency_cm-1": 1007, "symmetry": "Au", "relative_intensity": 18, "raman_active": false, "kinetic_energy": "O 89%", "motion": "stretches P–O"}, {"frequency_cm-1": 1009, "symmetry": "Ag", "relative_intensity": null, "raman_active": true, "kinetic_energy": "O 91%", "motion": "stretches P–O"}, {"frequency_cm-1": 1035, "symmetry": "Au", "relative_intensity": 85, "raman_active": false, "kinetic_energy": "O 69%, P 31%", "motion": "stretches P–O"}, {"frequency_cm-1": 1040, "symmetry": "Ag", "relative_intensity": null, "raman_active": true, "kinetic_energy": "O 62%, P 37%", "motion": "stretches P–O antisymmetrically"}, {"frequency_cm-1": 1057, "symmetry": "Ag", "relative_intensity": null, "raman_active": true, "kinetic_energy": "O 60%, P 40%", "motion": "stretches P–O antisymmetrically"}, {"frequency_cm-1": 1061, "symmetry": "Au", "relative_intensity": 57, "raman_active": false, "kinetic_energy": "O 66%, P 34%", "motion": "stretches P–O antisymmetrically"}, {"frequency_cm-1": 1069, "symmetry": "Au", "relative_intensity": 100, "raman_active": false, "kinetic_energy": "O 65%, P 35%", "motion": "stretches P–O antisymmetrically"}, {"frequency_cm-1": 1103, "symmetry": "Ag", "relative_intensity": null, "raman_active": true, "kinetic_energy": "O 67%, P 32%", "motion": "stretches P–O"}, {"frequency_cm-1": 1107, "symmetry": "Ag", "relative_intensity": null, "raman_active": true, "kinetic_energy": "O 65%, P 35%", "motion": "stretches P–O"}, {"frequency_cm-1": 1123, "symmetry": "Au", "relative_intensity": 85, "raman_active": false, "kinetic_energy": "O 65%, P 35%", "motion": "stretches P–O"}, {"frequency_cm-1": 1128, "symmetry": "Ag", "relative_intensity": null, "raman_active": true, "kinetic_energy": "O 63%, P 37%", "motion": "stretches P–O antisymmetrically"}, {"frequency_cm-1": 1222, "symmetry": "Au", "relative_intensity": 34, "raman_active": false, "kinetic_energy": "O 62%, P 37%", "motion": "stretches P–O antisymmetrically"}]}, "structure": {"cell": {"a": 6.158, "b": 6.31, "c": 7.912, "alpha": 96.44, "beta": 101.26, "gamma": 105.72}, "sites": [["Ba", "1a", 0, 0, 0], ["V", "2i", 0.3789, 0.6946, 0.2296], ["P", "2i", 0.1854, 0.47, 0.8096], ["P", "2i", 0.4792, 0.2468, 0.3341], ["O", "2i", 0.0628, 0.6764, 0.2612], ["O", "2i", 0.2176, 0.6462, 0.9674], ["O", "2i", 0.261, 0.601, 0.6589], ["O", "2i", 0.3108, 0.3609, 0.2429], ["O", "2i", 0.3355, 0.3144, 0.8463], ["O", "2i", 0.4327, 0.0233, 0.2175], ["O", "2i", 0.472, 0.2314, 0.521]], "relaxed_in": "r²SCAN+U (U = 1 eV on V)", "starting_structure": "a calculated one from the Materials Project"}, "ground_state": {"method": "r²SCAN+U", "program": "dft", "energy_above_hull_meV_per_atom": 0, "magnetic_order": "ferromagnetic", "kind_of_order_is_decided_in_this_method": false}, "notes_on_the_results": {"notes": ["The second strongest line, at 1035 cm⁻¹, is 85% as strong as the strongest, so a small error could make them change places.", "The Born charges, as means over directions and each element's atoms, are 2.72 for Ba, 3.79 for V, 3.87 for P and −1.84 for O. A line's dipole needn't follow from the mean Born charges, since their principal values run from 2.10 to 3.07 for Ba, from 3.03 to 4.77 for P and from −3.67 to −0.82 for O.", "The remaining notes are on the crystal's structure and ground state.", "The magnetic order is undecided, since the lowest states are too close to rank with confidence.", "The gap depends on the order: in r²SCAN+U and on the same k-points, another state, with opposed spins and no net moment, has a gap that is 0.18 eV wider."]}, "run_times": {"this_property": ["r²SCAN+U finite-difference Γ-point phonons with their ground state (21 atoms, 60 k-points, spin-polarised): 43 min on 16 vCPUs (AMD EPYC).", "r²SCAN+U single point with Berry-phase polarisation, 64 runs (21 atoms, 100 k-points, spin-polarised): 83 s to 3.8 min each on 16 vCPUs (AMD EPYC), summing to 2.3 h.", "HSE06 single point (21 atoms, 18 k-points, spin-polarised): 4.7 min on 16 vCPUs (AMD EPYC).", "HSE06 DFPT permittivity and Born charges with their ground state (21 atoms, 18 k-points, spin-polarised): 16 min on 32 vCPUs (AMD EPYC).", "Together these used 58 vCPU-hours."]}}